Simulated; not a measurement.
{"formula": "La2AuGa2", "space_group": "C2/m", "property": "relaxed structure and formation energy", "method": {"name": "r²SCAN", "program": "our DFT code", "known_error": "On alloys and other crystals with few anions or none in our tests, it missed measured formation enthalpies by 0.05 eV per atom and volumes by 1.5% on average. Its competing phases and elements may have used any of our builds. Put on one zero, their energies agreed within 0.13 meV per atom in nine of ten, but about one magnetic run in fifty ended in another state."}, "notes": ["The values with spin–orbit coupling rest on a further run, with no atom moved. All the others leave it out. In our tests on six compounds, our DFT code and VASP differed by 0.01 eV per atom on average in the coupling's effect on the formation energy.", "The hull is built from a list of measured and predicted phases of these elements, in the same method. Most of those were relaxed by a learned potential and then loosely by DFT, which in a few left the potential's cell as it was.", "In our tests the cohesive energies of 22 transition metals missed by 0.4 eV per atom on average, and a compound carries its elements' errors in proportion.", "The states at the Fermi level are averaged over about 0.1 eV.", "A label such as La1 counts that element's sites, in the structure's order.", "The formation energy is relative to double hcp La, fcc Au and α-Ga.", "Our list of phases has no other structure of this formula, so none was compared."], "structure": {"cell": {"a": 11.091, "b": 4.604, "c": 11.45, "beta": 119.46}, "sites": [["La", "4i", 0.0379, 0, 0.3384], ["La", "4i", 0.195, 0, 0.1128], ["Au", "4i", 0.2601, 0, 0.6658], ["Ga", "4i", 0.3693, 0, 0.4382], ["Ga", "4i", 0.4825, 0, 0.1055]], "relaxed_in": "r²SCAN", "before_relaxation": {"source": "a calculated one from the Alexandria database", "space_group": "C2/m", "cell": {"a": 11.035, "b": 4.643, "c": 11.356, "beta": 118.94}, "sites": [["La", "4i", 0.0265, 0, 0.3328], ["La", "4i", 0.1921, 0, 0.114], ["Au", "4i", 0.2668, 0, 0.6601], ["Ga", "4i", 0.3659, 0, 0.4429], ["Ga", "4i", 0.4783, 0, 0.1056]]}}, "values": {"formation_energy_eV_per_atom": -0.788, "energy_above_hull_meV_per_atom": 64, "cohesive_energy_eV_per_atom": 4.18, "band_gap_eV": 0.0, "states_at_fermi_level_per_eV_per_atom": 0.69, "unenhanced_sommerfeld_coefficient_mJ_per_K2_per_mol_of_atoms": 1.61, "density_g_per_cm3": 8.01, "volume_Å3_per_atom": 25.45, "magnetic_order": "none", "formation_energy_with_spin_orbit_eV_per_atom": -0.803, "band_gap_with_spin_orbit_eV": 0.0, "states_at_fermi_level_with_spin_orbit_per_eV_per_atom": 0.68, "dimensions_of_bonding": 3, "is_polar": false, "nearest_neighbours_Å": {"Ga–Ga": 2.52, "Au–Ga": 2.66, "La–Ga": 3.21}, "neighbours": {"La1": "7 Ga at 3.21 to 3.49 Å, 4 Au (2 at 3.23, 1 at 3.28 and 1 at 3.32 Å) and 4 La (1 at 3.76, 2 at 4.10 and 1 at 4.18 Å)", "La2": "6 Ga (1 at 3.23, 3 at 3.25 and 2 at 3.27 Å), 2 Au at 3.28 Å and 6 La at 3.76 to 4.10 Å", "Au": "4 Ga (2 at 2.66, 1 at 2.77 and 1 at 3.37 Å) and 6 La (2 at 3.23, 3 at 3.28 and 1 at 3.32 Å)", "Ga1": "1 Ga at 2.52 Å, 3 Au (2 at 2.66 and 1 at 3.37 Å) and 6 La at 3.21 to 3.49 Å", "Ga2": "1 Ga at 2.63 Å, 1 Au at 2.77 Å (Ga–Ga–Au 109°) and 7 La at 3.23 to 3.34 Å"}, "lowest_mixture_of_other_formulas": [{"formula": "LaGa2", "space_group": "P6/mmm", "share_of_atoms": 0.6, "formation_energy_eV_per_atom": -0.819, "structure_is_from": "the Materials Project"}, {"formula": "LaAu", "space_group": "Cmcm", "share_of_atoms": 0.4, "formation_energy_eV_per_atom": -0.9, "structure_is_from": "the Materials Project"}], "energy_above_that_mixture_meV_per_atom": 64}, "notes_on_the_results": {"notes": ["DFT reaches this structure both by itself and after a learned potential has taken the relaxation's first steps. No distortion of lower symmetry was looked for, except any that an order of spins or orbitals brings, so the crystal may be unstable against one.", "No lower state came from starting with parallel or opposed spins."]}, "run_times": {"relaxation_and_ground_state": ["The learned potential PET-MAD, first guess at the structure, which DFT may not use (10 atoms): 11 s on 4 vCPUs (AMD EPYC).", "Our DFT code, r²SCAN single point, 4 runs (10 atoms): from 13 s (128 k-points, light settings) to 31 s (40 k-points, spin-polarised) on 4 vCPUs (AMD EPYC), summing to 90 s.", "Our DFT code, r²SCAN single point, 9 runs: from 12 s (10 atoms, 128 k-points, spin-polarised, light settings) to 33 s (20 atoms, 72 k-points, spin-polarised, light settings) on 16 vCPUs (AMD EPYC), summing to 2.7 min.", "Our DFT code, r²SCAN relaxation, 2 runs (10 atoms): 8 s (64 k-points, 5 steps) and 15 s (192 k-points, 6 steps) on 16 vCPUs (AMD EPYC).", "Our DFT code, r²SCAN single point with band energies (10 atoms, 200 k-points, bands at 298 k-points): 30 s on 16 vCPUs (AMD EPYC).", "Our DFT code, r²SCAN single point with density of states (10 atoms, 100 k-points, 800-point k-mesh for the density of states): 20 s on 16 vCPUs (AMD EPYC).", "Our DFT code, r²SCAN+SOC single point with density of states (10 atoms, 100 k-points, 800-point k-mesh for the density of states): 62 s on 16 vCPUs (AMD EPYC).", "Together these used 86 vCPU-minutes."]}}